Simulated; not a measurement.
{"formula": "Mn2Pd2Au", "space_group": "C2/m", "property": "relaxed structure and formation energy", "method": {"name": "r²SCAN", "program": "dft", "known_error": "On magnetic metals in our tests, it missed measured formation enthalpies by 0.08 eV per atom and volumes by 2% on average. Its competing phases and elements may have used any of our builds. Put on one zero, their energies agreed within 0.13 meV per atom in nine of ten, but about one magnetic run in fifty ended in another state."}, "notes": ["A learned potential took the relaxation's first steps, and DFT finished it. No distortion of lower symmetry was looked for, except any that an order of spins or orbitals brings, so the crystal may be unstable against one.", "The values with spin–orbit coupling rest on a further run, with no atom moved and the spins started along c. All the others leave it out.", "The hull is built from a list of measured and predicted phases of these elements, in the same method. Most of those were relaxed by a learned potential and then loosely by DFT, which in a few left the potential's cell as it was.", "In our tests the cohesive energies of 22 transition metals missed by 0.4 eV per atom on average, and a compound carries its elements' errors in proportion.", "The states at the Fermi level are averaged over about 0.1 eV.", "The formation energy is relative to antiferromagnetic δ-Mn (lower in r²SCAN than its usual form), fcc Pd (ferromagnetic in r²SCAN, unlike the real metal; the moments lower that metal by about 10 meV per Pd atom) and fcc Au.", "Our list of phases has no other structure of this formula, so none was compared.", "r²SCAN can give a metal moments that are too large, or that the real one lacks, and can choose the wrong order.", "r²SCAN's large moments on Mn made several metals' volumes over 5% too large in our tests."], "structure": {"cell": {"a": 8.713, "b": 3.91, "c": 6.124, "beta": 132.63}, "sites": [["Mn", "4i", 0.4095, 0, 0.2108], ["Pd", "4i", 0.2005, 0, 0.612], ["Au", "2a", 0, 0, 0]], "relaxed_in": "r²SCAN", "before_relaxation": {"source": "a calculated one from the Alexandria database", "space_group": "C2/m", "cell": {"a": 8.777, "b": 3.943, "c": 6.151, "beta": 132.66}, "sites": [["Mn", "4i", 0.4137, 0, 0.211], ["Pd", "4i", 0.1994, 0, 0.6142], ["Au", "2a", 0, 0, 0]]}}, "values": {"formation_energy_eV_per_atom": -0.421, "energy_above_hull_meV_per_atom": 50, "cohesive_energy_eV_per_atom": 4.04, "band_gap_eV": 0.0, "states_at_fermi_level_per_eV_per_atom": 0.31, "unenhanced_sommerfeld_coefficient_mJ_per_K2_per_mol_of_atoms": 0.73, "density_g_per_cm3": 11.24, "volume_Å3_per_atom": 15.35, "magnetic_order": "antiferromagnetic", "kind_of_order_is_decided_in_this_method": true, "net_moment_μB_per_formula_unit": 0.0, "formation_energy_with_spin_orbit_eV_per_atom": -0.426, "band_gap_with_spin_orbit_eV": 0.0, "states_at_fermi_level_with_spin_orbit_per_eV_per_atom": 0.31, "dimensions_of_bonding": 3, "is_polar": false, "nearest_neighbours_Å": {"Mn–Pd": 2.71, "Mn–Au": 2.74}, "neighbours": {"Mn": "6 Pd (2 at 2.71, 2 at 2.78 and 2 at 2.80 Å), 3 Mn (1 at 2.73 and 2 at 2.91 Å) and 3 Au (2 at 2.74 and 1 at 2.86 Å) [cuboctahedron]", "Pd": "6 Mn (2 at 2.71, 2 at 2.78 and 2 at 2.80 Å), 3 Pd (1 at 2.76 and 2 at 2.84 Å) and 3 Au (2 at 2.81 and 1 at 2.87 Å) [cuboctahedron]", "Au": "6 Mn (4 at 2.74 and 2 at 2.86 Å) and 6 Pd (4 at 2.81 and 2 at 2.87 Å) [cuboctahedron]"}, "shortest_distances_of_other_pairs_Å": {"Au–Au": 3.91}, "lowest_mixture_of_other_formulas": [{"formula": "Mn11Pd12Au", "space_group": "Pmmm", "share_of_atoms": 0.659, "formation_energy_eV_per_atom": -0.532, "structure_is_from": "our own calculations"}, {"formula": "Mn2Pd3Au3", "space_group": "Cmmm", "share_of_atoms": 0.188, "formation_energy_eV_per_atom": -0.396, "structure_is_from": "our own calculations"}, {"formula": "MnAu2", "space_group": "I4/mmm", "share_of_atoms": 0.153, "formation_energy_eV_per_atom": -0.299, "structure_is_from": "the Materials Project"}], "energy_above_that_mixture_meV_per_atom": 50}, "run_times": {"relaxation_and_ground_state": ["The learned potential PET-OMat, first guess at the structure, which DFT may not use (5 atoms): 10 s on 4 vCPUs (AMD EPYC).", "r²SCAN single point, 6 runs (5 atoms, spin-polarised): from 8 s (135 k-points) to 32 s (600 k-points, light settings) on 4 vCPUs, summing to 2.4 min.", "r²SCAN single point, 12 runs (spin-polarised): from 8 s (10 atoms, 288 k-points, light settings) to 19 s (10 atoms, 300 k-points, light settings) on 16 vCPUs (AMD EPYC), summing to 2.6 min.", "r²SCAN relaxation, 4 runs (spin-polarised): from 13 s (5 atoms, 500 k-points, 6 steps) to 25 s (10 atoms, 648 k-points, 4 steps) on 16 vCPUs (AMD EPYC), summing to 70 s.", "r²SCAN single point with band energies (10 atoms, 648 k-points, bands at 390 k-points, spin-polarised): 36 s on 16 vCPUs (Intel Xeon).", "r²SCAN single point with density of states (10 atoms, 144 k-points, 1,152-point k-mesh for the density of states, spin-polarised): 23 s on 16 vCPUs (AMD EPYC).", "r²SCAN+SOC single point with density of states (10 atoms, 144 k-points, 1,152-point k-mesh for the density of states): 74 s on 16 vCPUs (AMD EPYC).", "Together these used 1.8 vCPU-hours."]}}